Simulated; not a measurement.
{"material": "amorphous Zn₆₇Ga₂₆In₇ oxide", "nominal_atomic_percent": {"Ga": 12.01, "In": 3.23, "O": 53.81, "Zn": 30.95}, "how_its_cells_were_made": "The learned potential PET-MAD-S 1.6 cooled 6 melts of about 102 atoms (starting temperature 3000 to 3400 K) at 66 to 75 K/ps, with its pressure corrected to DFT's, to 45% of their starting temperature, and then to 300 K in a few ps. VASP, in r²SCAN+rVV10 without spin, then relaxed each glass's atoms and volume at 0 K. Springs kept the hot anions from pairing. So fast a quench leaves more disorder than a real glass has, and the composition may really crystallise or unmix.", "cells": 6, "density": {"method": "The volume that VASP's r²SCAN+rVV10 gave after the learned potential's quench.", "known_error": "It was 4% from the measured density (root mean square) in 45 oxide glasses and dense films.", "g_per_cm3": 5.47}, "thermal_conductivity": {"method": "Calculated by the harmonic theory of Allen and Feldman, in r²SCAN+rVV10 without spin, by our plane-wave PAW DFT code. That relaxed each cell's atoms again at its volume, to 0.003 eV/Å, and found its force constants by perturbation theory, at 500 eV and Γ. They were interpolated to 4×4×4 wavevectors, with the long-ranged forces of the Born charges. A mode's diffusivity sums its couplings to the others by the heat flux, and we gave that sum's delta function a Gaussian's standard deviation of 0.91 to 0.98 meV, which is four spacings of the lower half of the modes. The modes have Bose–Einstein statistics, and the structure is frozen at every temperature. Anharmonicity, the long free paths of sound waves, any electrons' heat and a film's interfaces are left out.", "known_error": "It usually reads low, and it failed its check on films. For about 55 bulk oxide glasses at room temperature, it gave a median 0.8 of the measured value, and 0.65 to 1.1 for eight in ten. About a quarter of those were measured as diffusivities, which we multiplied by our own heat capacities. For 19 oxide and nitride films the median was 0.8 too, but that range was 0.5 to 1.6, and it predicted the changes between one laboratory's films no better than assuming none. In–Zn and In–Ga–Zn oxides read 0.45 to 0.75, and no oxide of Hf or Zr could be checked. Other temperatures are nearly unchecked, and the cold values can be much lower still, as Si₃N₄'s was at 100 K.", "numerical_tests": "In tests on three to fourteen oxide cells each, other k-points, a higher cutoff or HSE06 moved the value at 300 K by under 2%. Twice the atoms moved Al₂O₃'s by 2%, and SiO₂'s by −1 ± 8%. VASP's force constants, with our own sum, agreed within 3% in two cells.", "at_300_k_w_per_m_k": 0.765, "its_standard_error_over_the_cells": 0.02, "by_cell_at_300_k_w_per_m_k": {"1": 0.766, "2": 0.806, "3": 0.802, "4": 0.69, "5": 0.749, "6": 0.778}, "thermal_diffusivity_at_300_k_mm2_per_s": 0.291, "by_temperature_w_per_m_k": {"100 K": 0.466, "150 K": 0.592, "200 K": 0.673, "250 K": 0.728, "300 K": 0.765, "400 K": 0.81, "500 K": 0.835, "600 K": 0.849}}, "minimum_thermal_conductivity": {"method": "Cahill and Pohl's formula, for comparison, with the speeds of sound from Voigt's averages of VASP's r²SCAN+rVV10 elastic constants. For those a learned potential proposed how the ions follow a strain.", "known_error": "For about 75 oxides and nitrides, the value at 300 K was a median 1.0 times the measured one, and 0.7 to 1.6 for eight in ten. Such cells' Young's moduli average about a fifth under the measured ones, so the speeds are probably a tenth low.", "longitudinal_and_transverse_speeds_km_per_s": [4.94, 2.45], "at_300_k_w_per_m_k": 0.92, "at_high_temperature_w_per_m_k": 1.0}, "thermodynamics": {"method": "Our harmonic sums over the same r²SCAN+rVV10 modes of our DFT code, at constant volume.", "known_error": "They weren't checked against measurements. They leave out anharmonicity, expansion, the glass transition and the configurational entropy.", "heat_capacity_j_per_g_k": {"100 K": 0.226, "150 K": 0.32, "200 K": 0.391, "250 K": 0.443, "300 K": 0.48, "400 K": 0.527, "500 K": 0.553, "600 K": 0.569}, "vibrational_entropy_at_300_k_j_per_k_and_mole_of_atoms": 22.7, "zero_point_energy_mev_per_atom": 61.3}, "vibrations": {"method": "Our sums over the same harmonic r²SCAN+rVV10 modes and Allen–Feldman diffusivities of our DFT code, with the cells pooled. A participation ratio is 1 where all atoms share a mode's energy equally.", "known_error": "They weren't checked against measurements. In four cells of various glasses, VASP's wavenumbers agreed within about 5 cm⁻¹ (root mean square). So small a cell describes the lowest band poorly, and overstates a localised mode's participation ratio.", "columns": ["per cent of the modes", "their mean diffusivity in mm²/s", "per cent of the conductivity at 300 K", "their mean participation ratio at Γ", "per cent of the infrared intensity at Γ, by the Born charges of every cell"], "by_wavenumber_per_cm": {"0 to 50": [2.1, 0.778, 7.0, 0.2, 0.4], "50 to 100": [10.5, 0.438, 19.8, 0.32, 1.3], "100 to 150": [13.5, 0.389, 22.2, 0.36, 2.0], "150 to 200": [10.0, 0.353, 14.5, 0.4, 3.6], "200 to 250": [8.3, 0.287, 9.4, 0.4, 4.3], "250 to 300": [7.2, 0.201, 5.5, 0.37, 6.0], "300 to 350": [6.2, 0.161, 3.6, 0.28, 8.6], "350 to 400": [5.8, 0.174, 3.4, 0.23, 12.5], "400 to 450": [5.5, 0.177, 3.0, 0.2, 15.9], "450 to 500": [5.5, 0.196, 3.1, 0.21, 13.4], "500 to 550": [6.2, 0.191, 3.1, 0.21, 11.0], "550 to 600": [5.7, 0.178, 2.4, 0.18, 6.6], "600 to 650": [5.3, 0.146, 1.7, 0.15, 5.7], "650 to 700": [3.8, 0.118, 0.9, 0.1, 4.2], "700 to 750": [2.9, 0.074, 0.4, 0.06, 3.0], "750 to 800": [1.4, 0.039, 0.1, 0.03, 1.3], "800 to 850": [0.1, 0.015, 0.0, 0.01, 0.2]}}, "dielectric_response": {"method": "Perturbation theory in r²SCAN+rVV10 by our DFT code, on a shifted 2×2×2 mesh, with the ions' part from the harmonic modes at Γ. One soft mode can dominate that part in a cell, so these are medians over every cell.", "known_error": "These weren't themselves checked against measurements. In 356 oxide cells both constants were a median 2% above those of a method in VASP, whose static constant erred by about 25% against measured oxides. That one was 1.6 to 1.8 times too high for five of nine films with much La or Zr, and only 0.4 to 0.6 of the four highest measured constants, those of Nb₂O₅, SrTa₂O₆, LaLuO₃ and a bismuth borate.", "electronic_dielectric_constant": 4.0, "static_dielectric_constant": 13.0, "mean_born_charges_e": {"Ga": 2.83, "In": 3.13, "O": -2.02, "Zn": 2.09}}, "run_times": ["r²SCAN+rVV10 relaxation, perturbation theory with a field and Allen–Feldman sums in our DFT code, 6 runs (97 to 104 atoms): 614 to 792 s each on 16 vCPUs (AMD EPYC)."]}